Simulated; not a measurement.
{"formula": "ScZr2Ag", "space_group": "Cm", "property": "relaxed structure and formation energy", "method": {"name": "r²SCAN", "program": "dft", "known_error": "On alloys and other crystals with few anions or none in our tests, it missed measured formation enthalpies by 0.05 eV per atom and volumes by 1.5% on average. Its competing phases and elements may have used any of our builds. Put on one zero, their energies agreed within 0.13 meV per atom in nine of ten, but about one magnetic run in fifty ended in another state."}, "notes": ["A learned potential took the relaxation's first steps, and DFT finished it. No distortion of lower symmetry was looked for, except any that an order of spins or orbitals brings, so the crystal may be unstable against one.", "The hull is built from a list of measured and predicted phases of these elements, in the same method. Most of those were relaxed by a learned potential and then loosely by DFT, which in a few left the potential's cell as it was.", "In our tests the cohesive energies of 22 transition metals missed by 0.4 eV per atom on average, and a compound carries its elements' errors in proportion.", "The states at the Fermi level are averaged over about 0.1 eV.", "A label such as Zr1 counts that element's sites, in the structure's order.", "The formation energy is relative to hcp Sc (ferromagnetic in r²SCAN, unlike the real metal; the moments lower that metal by about 40 meV per Sc atom), ω-Zr (lower in r²SCAN than its usual form) and fcc Ag.", "Our list of phases has no other structure of this formula, so none was compared."], "values": {"formation_energy_eV_per_atom": -0.024, "energy_above_hull_meV_per_atom": 109, "cohesive_energy_eV_per_atom": 4.59, "band_gap_eV": 0.0, "states_at_fermi_level_per_eV_per_atom": 0.8, "unenhanced_sommerfeld_coefficient_mJ_per_K2_per_mol_of_atoms": 1.88, "density_g_per_cm3": 6.42, "volume_Å3_per_atom": 21.7, "magnetic_order": "none", "dimensions_of_bonding": 3, "is_polar": true, "nearest_neighbours_Å": {"Sc–Ag": 2.84, "Zr–Ag": 2.95}, "neighbours": {"Sc": "3 Ag (2 at 2.84 and 1 at 3.16 Å), 7 Zr at 3.18 to 3.30 Å and 2 Sc at 3.19 Å", "Zr1": "4 Ag (2 at 2.98 and 2 at 3.40 Å), 5 Zr (1 at 3.00, 2 at 3.09 and 2 at 3.19 Å) and 3 Sc (1 at 3.24 and 2 at 3.30 Å)", "Zr2": "3 Ag (2 at 2.95 and 1 at 3.45 Å), 5 Zr (1 at 3.00, 2 at 3.09 and 2 at 3.19 Å) and 4 Sc (2 at 3.18 and 2 at 3.25 Å) [anticuboctahedron]", "Ag": "3 Sc (2 at 2.84 and 1 at 3.16 Å), 7 Zr (4 at 2.95 to 2.98 and 3 at 3.40 to 3.45 Å) and 2 Ag at 3.19 Å [anticuboctahedron]"}, "lowest_mixture_of_other_formulas": [{"formula": "ScAg", "space_group": "Pm-3m", "share_of_atoms": 0.5, "formation_energy_eV_per_atom": -0.266, "structure_is_from": "the Materials Project"}, {"formula": "Zr", "share_of_atoms": 0.5}], "energy_above_that_mixture_meV_per_atom": 109}, "structure": {"cell": {"a": 10.885, "b": 3.19, "c": 5.506, "beta": 114.8}, "sites": [["Sc", "2a", 0, 0, 0], ["Zr", "2a", 0.2193, 0, 0.6191], ["Zr", "2a", 0.4549, 0, 0.4699], ["Ag", "2a", 0.7301, 0, 0.0838]], "relaxed_in": "r²SCAN", "before_relaxation": {"source": "a calculated one from the Alexandria database", "space_group": "Cm", "cell": {"a": 10.892, "b": 3.199, "c": 5.506, "beta": 114.5}, "sites": [["Sc", "2a", 0, 0, 0], ["Zr", "2a", 0.2232, 0, 0.6198], ["Zr", "2a", 0.4617, 0, 0.4752], ["Ag", "2a", 0.7332, 0, 0.0892]]}}, "notes_on_the_results": {"notes": ["No lower state came from starting with parallel or opposed spins."]}, "run_times": {"relaxation_and_ground_state": ["The learned potential PET-MAD, first guess at the structure, which DFT may not use (4 atoms): 12 s on 4 vCPUs (AMD EPYC).", "r²SCAN single point, 11 runs: from 18 s (4 atoms, 120 k-points, spin-polarised) to 40 s (8 atoms, 192 k-points, spin-polarised, light settings) on 4 vCPUs (Intel Xeon), summing to 5.2 min.", "r²SCAN single point, 5 runs (8 atoms, spin-polarised, light settings): from 9 s to 30 s (both of those: 192 k-points) on 16 vCPUs, summing to 1.7 min.", "r²SCAN relaxation, 2 runs (4 atoms, 6 steps): 13 s (480 k-points) and 46 s (2,916 k-points) on 16 vCPUs (Intel Xeon).", "r²SCAN single point with band energies (4 atoms, 512 k-points, bands at 798 k-points): 13 s on 16 vCPUs (Intel Xeon).", "Together these used 68 vCPU-minutes."]}}